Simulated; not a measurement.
{"formula": "BaSr2F6", "space_group": "I4/mmm", "property": "point defect", "of": {"defect": "interstitial H"}, "method": {"name": "HSE06 supercell at one k-point, with the atoms held where r²SCAN left them after a search in PBEsol, and corrected for its size", "program": "VASP 6.6.1, with our DFT code for the band gap and the permittivities, and pydefect 0.10.1 for the correction", "known_error": "Hydrogen's levels were 0.09 eV from measured ones on average in eight semiconductors, though in wide gaps it came out deep where a shallow state is also seen."}, "notes": ["Charges from +1 to −1 were calculated, in a supercell of 81 atoms whose images lie 12.5 Å apart. There, at one mean-value k-point, away from Γ, VASP relaxed twelve defect structures with PBEsol, and then, with r²SCAN, the best at each charge that the defect held. A relaxation stops, often at its first step in the second functional, once it is predicted to gain under 4 meV more in the first or 8 meV in the second, and that gain is counted. One that runs out of steps may have up to 50 meV left. The size correction (after Kumagai and Oba) uses a static permittivity of 7.1.", "Only its likeliest places were calculated, so a lower one may have been missed. Only the nearest neighbours are listed, so longer bonds may be left out.", "The remaining notes are on the crystal's structure and ground state.", "The gap of a halide in r²SCAN is typically 25 to 35% too narrow, by our tests."], "caution": "Some of these results are doubtful; see the notes after them.", "values": {"host_band_gap_eV": 8.66, "stable_charges": [1, -1], "transition_levels": [{"charges": "+1/-1", "above_valence_band_eV": 5.55, "below_conduction_band_eV": 3.11}]}, "structure": {"cell": {"a": 4.177, "c": 17.895}, "sites": [["Ba", "2a", 0, 0, 0], ["Sr", "4e", 0, 0, 0.3295], ["F", "4d", 0, 0.5, 0.25], ["F", "8g", 0, 0.5, 0.0904]], "relaxed_in": "r²SCAN", "starting_structure": "a calculated one from the Alexandria database"}, "ground_state": {"method": "r²SCAN", "program": "our DFT code", "energy_above_hull_meV_per_atom": 14, "magnetic_order": "none"}, "notes_on_the_results": {"notes": ["VASP then ran HSE06 on three of the defect's structures and on the perfect cell, with the atoms held. Those are the states that were stable in r²SCAN or might become so, and the hybrid hasn't tested any other charge. The valence-band top is the perfect cell's highest level, moved by r²SCAN's step from its k-point to the true top, and the gap of 8.7 eV is HSE06's by our DFT code.", "As the Fermi level rises through the gap, the defect's charge goes from +1 to −1. (+1/−1) lies 5.55 eV above the valence-band top and 3.11 eV below the conduction-band bottom. It takes more than one electron at once (negative U), and there the charge 0 lies 0.70 eV higher.", "Counting from the valence-band top, the study from r²SCAN's energies, in the same gap, has (+1/−1) at 5.40 eV.", "At a charge of +1, it has 2 F at 1.13 Å. At a charge of −1, it has 8 F at 2.79 Å, 4 Ba at 2.82 Å and 2 Sr at 2.96 Å.", "HSE06 often makes so wide a gap too narrow, by a few tenths of an eV or, in the widest, by over 2 eV, so levels may lie further from one edge or both than is given, and one just inside the true gap may be missed."]}, "run_times": {"this_property": ["Our DFT code, r²SCAN single point (9 atoms, 64 k-points): 6 s on 4 vCPUs (AMD EPYC).", "Our DFT code, HSE06 single point with band energies (9 atoms, 75 k-points, bands at 4 k-points): 39 s on 16 vCPUs (AMD EPYC).", "Our DFT code, r²SCAN single point with band energies (9 atoms, 147 k-points, bands at 4 k-points): 7 s on 4 vCPUs (AMD EPYC).", "Our DFT code, r²SCAN DFPT Γ-point phonons, permittivity and Born charges with their ground state (9 atoms, 64 k-points, further k-points of its own for the field's response): 15 s on 16 vCPUs (AMD EPYC).", "pydefect, finite-size charge corrections, 14 runs: 2 to 3 s each on 4 vCPUs, summing to 29 s.", "Its runs, timed or not, include those on the perfect crystal, and the semilocal search for the defect's structures."]}}